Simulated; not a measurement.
{"conductor": "Au (fcc)", "boundary": "Σ59 (7-13)[11-2] symmetric tilt boundary", "disorientation_deg": 46.0, "series": ["The resistance of grain boundaries in Au (fcc): symmetric tilt about [11-2]", "The resistance of the Σ59 (7-13)[11-2] symmetric tilt boundary in cubic conductors"], "method": "Landauer transmission at zero bias between two semi-infinite perfect crystals, from plane-wave PAW DFT in our DFT code, in r²SCAN, PBEsol, LAK (the meta-GGA of Lebeda, Aschebrock and Kümmel) and PBEsol+SOC (with spin–orbit coupling), all on one structure. The junction's potential comes from a slab of 203 atoms, with about 15 Å or more of each crystal, k-points that span 38 Å or more, a Gaussian smearing of 0.1 eV and no search for lower electronic states. Each crystal's potential comes from a bulk run of its own. The plane waves fade out smoothly around 420 eV in r²SCAN, 330 eV in PBEsol, 570 eV in LAK and 330 eV in PBEsol+SOC. The conductance per area, G, is averaged over the electrons' energies at 300 K, with the atoms at rest, and is summed over 899 inequivalent k-points in r²SCAN, which the program refined. With G₁ and G₂ the perfect crystals' ballistic conductances, the specific resistance is 1/G − (1/G₁ + 1/G₂)/2, a formula that takes the arriving electrons' directions to be randomised. 1 fΩ m² is 10⁻¹⁵ Ω m². In r²SCAN, PBEsol, LAK and PBEsol+SOC we left out the program's second self-consistent run, at 300 K and on refined k-points.", "structure_found_by": "The clean boundary is flat, ordered and at 0 K. 1,812 trials on interatomic potentials, ranked by the learned potential PET-MAD, proposed its forms. r²SCAN relaxed the best in a periodic bicrystal, whose boundaries are about 13 Å apart, and this is the lowest that ended soundly, or the simplest that ties with it. It was then set between two perfect crystals at r²SCAN's lattice, which were held at the offset of that bicrystal's grains, and r²SCAN relaxed the 25 Å between them again, in a slab with about 7 Å or more of each.", "tests": "On 15 ordered grain boundaries in 11 conductors, 25 Å of each crystal in the slab changed the resistance by at most 0.5%. Relaxing a region about 10 Å thicker around each of those boundaries changed its resistance by at most 2%. As a second code, SIESTA with TBtrans repeated 200 of our smaller ordered boundaries in PBEsol, on the same structures and by the same formula. Of those, 95 had a guest, and 183 were drawn at random. It gave no result on 2 more. Our DFT code's whole resistance differed from SIESTA's by a median 1.3%, and by at most 20%.", "lab_check": "This method missed its lab check. As a share of what measured polycrystals show for each boundary crossed, which is itself uncertain by up to twofold, the median resistance of clean coincidence boundaries was about 90% in Al, 20% in Cu and 20% in Ni. Against less certain measurements it was about 50% in Au and 80% in Mo. Aluminium's coherent twin resisted 9 times as much as in its one measurement, in each of two programs. Earlier studies by this method missed too, as real boundaries in bulk metals resisted more than the calculated ones.", "doubts": ["Some of these results are doubtful; see the notes after them."], "results": {"r²SCAN": {"specific_resistance_fOhm_m2": 0.238, "conductance_per_fOhm_m2": 0.7336, "perfect_crystal's_ballistic_conductance_per_fOhm_m2": 0.889, "percent_of_channels_reflected": 17.5, "program's_estimate_of_the_k_sum's_error_in_the_conductance_percent": 0.3}, "PBEsol": {"specific_resistance_fOhm_m2": 0.257, "conductance_per_fOhm_m2": 0.7235, "perfect_crystal's_ballistic_conductance_per_fOhm_m2": 0.889, "percent_of_channels_reflected": 18.6, "program's_estimate_of_the_k_sum's_error_in_the_conductance_percent": 0.5}, "LAK": {"specific_resistance_fOhm_m2": 0.22, "conductance_per_fOhm_m2": 0.7433, "perfect_crystal's_ballistic_conductance_per_fOhm_m2": 0.889, "percent_of_channels_reflected": 16.4, "program's_estimate_of_the_k_sum's_error_in_the_conductance_percent": 0.4}, "PBEsol+SOC": {"specific_resistance_fOhm_m2": 0.289, "conductance_per_fOhm_m2": 0.707, "perfect_crystal's_ballistic_conductance_per_fOhm_m2": 0.888, "percent_of_channels_reflected": 20.4, "program's_estimate_of_the_k_sum's_error_in_the_conductance_percent": 0.5}}, "range_across_methods_as_percent_of_their_mean": 27.3, "resistivity_that_one_such_boundary_across_a_line_every_10_nm_would_add_uOhm_cm": {"r²SCAN": 2.38, "PBEsol": 2.57, "LAK": 2.2, "PBEsol+SOC": 2.89}, "copper_calculated_likewise": {"boundary": "Σ59 (7-13)[11-2] symmetric tilt boundary", "specific_resistance_fOhm_m2": {"r²SCAN": 0.151, "PBEsol": 0.149, "LAK": 0.156}, "this_boundary's_over_that": {"r²SCAN": 1.6, "PBEsol": 1.7, "LAK": 1.4}}, "the_boundary": {"about": "In r²SCAN, for the clean boundary in the periodic bicrystal. A bond joins atoms within 3.52 Å. An atom is disturbed if its neighbours lie, as a root mean square, over a tenth of the shortest bond from their places in either grain.", "lattice_constants_A": [4.124, 4.124, 4.124], "energy_J_m2": 0.437, "excess_volume_A3_per_A2": 0.35, "repeat's_area_A2": 65.3, "the_boundary's_plane_is": "no mirror or glide plane", "disturbed_atoms_per_nm2": 36.7, "net_bonds_missing_per_nm2": 19.9, "shortest_distances_A": {"bicrystal": {"Au–Au": 2.69}, "bulk": {"Au–Au": 2.92}}}, "its_electrons": {"method": "r²SCAN", "percent_reflected_at_0.15_eV_below_the_Fermi_level_at_it_and_0.15_eV_above": [17, 17, 18], "least_and_most_Bader_charge_e": {"between_the_crystals": {"Au": [-0.03, 0.02]}, "in_the_lower_crystal": {"Au": 0.0}}}, "structure": {"repeat_in_the_plane_A": [[5.0514, 0.0, 0.0], [1.6838, 12.9336, 0.0]], "lower_crystal": {"fills_the_heights_below_A": 0.619, "vectors_A": [[-5.0514, 0.0, 0.0], [-0.8419, -6.4668, 0.0], [-0.8419, 2.7402, 0.537]], "atoms_A": [["Au", 2.954, 5.524, 6.257]]}, "atoms_between_A": [["Au", 4.636, 3.995, 0.886], ["Au", 5.478, 10.458, 0.885], ["Au", 3.79, 6.729, 1.425], ["Au", 2.957, 0.27, 1.425], ["Au", 2.95, 9.465, 1.956], ["Au", 2.109, 3.007, 1.956], ["Au", 2.115, 12.214, 2.491], ["Au", 1.257, 5.741, 2.5], ["Au", 4.636, 2.035, 3.036], ["Au", 5.467, 8.478, 3.034], ["Au", 3.777, 4.761, 3.583], ["Au", 4.636, 11.227, 3.56], ["Au", 2.935, 7.484, 4.114], ["Au", 2.113, 1.051, 4.109], ["Au", 2.105, 10.226, 4.628], ["Au", 1.256, 3.785, 4.657], ["Au", 4.638, 0.062, 5.155], ["Au", 5.451, 6.501, 5.19], ["Au", 3.779, 2.818, 5.741], ["Au", 4.625, 9.24, 5.709], ["Au", 2.909, 5.533, 6.303], ["Au", 3.784, 12.0, 6.217], ["Au", 2.107, 8.248, 6.803], ["Au", 1.258, 1.83, 6.797], ["Au", 6.319, 10.989, 7.28], ["Au", 5.432, 4.556, 7.379], ["Au", 3.779, 0.812, 7.797], ["Au", 4.636, 7.26, 7.856], ["Au", 3.808, 10.053, 8.361], ["Au", 2.895, 3.618, 8.462], ["Au", 2.92, 12.728, 8.899], ["Au", 2.025, 6.304, 9.052], ["Au", 0.339, 2.579, 9.46], ["Au", 1.316, 9.063, 9.52], ["Au", 5.489, 11.773, 9.968], ["Au", 4.502, 5.38, 10.202], ["Au", 2.858, 1.516, 10.408], ["Au", 3.929, 8.129, 10.418], ["Au", 2.938, 10.722, 11.124], ["Au", 1.885, 4.323, 11.188], ["Au", 0.488, 0.621, 11.591], ["Au", 1.742, 7.183, 11.785], ["Au", 4.254, 3.207, 12.044], ["Au", 5.361, 10.877, 12.564], ["Au", 4.473, 8.122, 13.052], ["Au", 3.185, 0.694, 13.105], ["Au", 5.356, 5.361, 13.337], ["Au", 2.788, 11.889, 13.683], ["Au", 1.275, 2.542, 13.765], ["Au", 1.999, 9.066, 13.942], ["Au", 2.838, 6.223, 14.365], ["Au", 3.77, 3.454, 14.821], ["Au", 4.533, 10.05, 15.101], ["Au", 4.702, 0.706, 15.41], ["Au", 5.422, 7.208, 15.561], ["Au", 1.245, 4.424, 15.951], ["Au", 2.029, 10.926, 16.151], ["Au", 2.147, 1.69, 16.399], ["Au", 2.895, 8.17, 16.616], ["Au", 3.743, 5.411, 17.035], ["Au", 4.599, 11.999, 17.079], ["Au", 4.621, 2.702, 17.547], ["Au", 5.42, 9.167, 17.704], ["Au", 0.426, 0.019, 18.14], ["Au", 1.223, 6.388, 18.165], ["Au", 2.077, 3.669, 18.649], ["Au", 2.937, 10.17, 18.762], ["Au", 2.944, 0.98, 19.203], ["Au", 3.756, 7.382, 19.256], ["Au", 4.592, 4.649, 19.738], ["Au", 5.472, 11.168, 19.784], ["Au", 0.407, 1.946, 20.283], ["Au", 1.245, 8.385, 20.325], ["Au", 2.943, 12.155, 20.841], ["Au", 2.07, 5.638, 20.837], ["Au", 3.786, 9.387, 21.396], ["Au", 2.925, 2.919, 21.365], ["Au", 4.608, 6.629, 21.915], ["Au", 3.783, 0.194, 21.909], ["Au", 5.448, 3.899, 22.445], ["Au", 6.313, 10.377, 22.457], ["Au", 1.252, 1.172, 22.988], ["Au", 2.093, 7.626, 22.991], ["Au", 3.787, 11.365, 23.525], ["Au", 2.929, 4.884, 23.524], ["Au", 4.625, 8.613, 24.067], ["Au", 3.777, 2.149, 24.065], ["Au", 5.462, 5.875, 24.599], ["Au", 6.309, 12.346, 24.598], ["Au", 1.253, 3.139, 25.135], ["Au", 2.101, 9.606, 25.134]], "upper_crystal": {"fills_the_heights_above_A": 25.403, "vectors_A": [[5.0514, 0.0, 0.0], [0.8419, 6.4668, 0.0], [0.8419, -2.7402, 0.537]], "atoms_A": [["Au", 3.782, 7.41, 19.228]]}}, "notes_on_the_results": {"doubts": ["Few or none of the search's random starts led straight to this form, so a lower one may well exist."]}, "run_times": ["r²SCAN relaxation between two leads, in our DFT code (143 atoms): 656 s on 32 vCPUs (AMD EPYC).", "r²SCAN transmission in our DFT code (203 atoms): 7,629 s on 32 vCPUs (Intel Xeon).", "PBEsol transmission in our DFT code (203 atoms): 5,601 s on 32 vCPUs (Intel Xeon).", "LAK transmission in our DFT code, in which at least one calculation stopped for want of memory (203 atoms): 502 s on 32 vCPUs (AMD EPYC).", "LAK transmission in our DFT code (203 atoms): 614 s on one H100.", "PBEsol+SOC transmission in our DFT code (203 atoms): 1,666 s on one H100."]}